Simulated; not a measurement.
{"material": "amorphous Zr₄₈Ta₂₅Si₁₆Y₁₁ oxide", "family": "amorphous high-κ oxides", "design": {"base": "Zr", "second": "Y", "second_percent": 11, "third": "Ta", "third_percent": 25, "fourth": "Si", "fourth_percent": 16, "nitrogen": 0}, "nominal_atomic_percent": {"O": 67.43, "Si": 5.21, "Ta": 8.14, "Y": 3.58, "Zr": 15.64}, "method": "One cell of this glass, which learned potentials quenched from the melt and DFT then relaxed. One cell's values scatter about the glass's. Springs kept the hot anions from pairing. So fast a quench leaves more disorder than a real glass has, and the composition may really crystallise or unmix. VASP then calculated the cells in r²SCAN+rVV10 at one k-point, without spin. A cell counts as relaxed if no force is over 0.15 eV/Å. A learned potential proposes how the ions follow a strain or a field, and directions in which it slides are pinned. That can leave one cell's modulus a fifth too high. The moduli are Voigt's averages, an upper bound. Neighbours are counted within 1.32 times the cation's usual distance to its three nearest anions, and their means are over the cations. The mean bond length averages each kind of bond's median. The formation energy is from the elements' crystals and molecules, whose runs had their own cutoff and k-meshes, with no correction. The electrons' responses are plain r²SCAN's. The spectrum is of independent electrons on a finer mesh, with the empty bands raised by HSE06's shift. Tauc's line is fitted where α is 30,000 to 200,000 per cm, and no gap is given where it ends well below the cells' lowest transitions. The index is at 633 nm, from ε∞ in a finite field, with that spectrum's dispersion.", "check_against_measurements": {"summary": "Against measurements on dense films and bulk glasses of oxides and oxynitrides, this method's mean error, and its root-mean-square error in a change, were: density 1% low and 5% (45 cases); Young's modulus 18% low and 21% (29 cases); index 1% high and 3% (34 cases); dielectric constant κ 3% low and 37% (76 cases); Tauc gap 13% low and 23% (31 cases, and 1 with no value). Over amorphous materials of all sorts, they were 1% high and 2% for 50 bond lengths, and 1% high and 13% for 53 coordination numbers. No formation energy or thermal conductivity was compared.", "properties": {"density": {"bar": "met", "least_change_taken_as_resolved": "12%"}, "Young's modulus": {"bar": "missed, with an error in a change of 21% (23% among films), against a bar of 11% and 64% for predicting no change", "least_change_taken_as_resolved": "26%"}, "refractive index": {"bar": "missed, with an error in a change of 4.1% among films, against a bar of 3.5% and 19% for predicting no change", "least_change_taken_as_resolved": "7%"}, "dielectric constant κ": {"bar": "missed, with an error in a change of 37% (45% among films), against a bar of 15% and 90% for predicting no change", "least_change_taken_as_resolved": "57%"}, "Tauc gap": {"bar": "missed, with an error in a change of 23%, against a bar of 9% and 39% for predicting no change", "least_change_taken_as_resolved": "26%"}, "mean bond length": {"bar": "missed, with an error in a change of 2.7% among films, against a bar of 2% and 22% for predicting no change", "least_change_taken_as_resolved": "4%"}, "mean coordination number": {"bar": "missed, with an error in a change of 13% (15% among films), against a bar of 10% and 69% for predicting no change", "least_change_taken_as_resolved": "17%"}}}, "known_limit": "In the comparison with measurements, five of nine films with much La or Zr had a calculated κ of 1.6 to 1.8 times the measured one, though two of LaLuO₃ had a third too little. So a rise in κ that comes from adding either may not be real.", "atoms_in_the_cell": {"O": 70, "Si": 6, "Ta": 8, "Y": 4, "Zr": 16}, "density_g_per_cm3": 5.558, "youngs_modulus_gpa": 101.9, "mean_coordination": 5.824, "mean_bond_length_angstrom": 2.053, "formation_energy_ev_per_atom": -3.391, "static_dielectric_constant": 18.951, "refractive_index": 2.037, "tauc_gap_ev": 5.143, "bulk_modulus_gpa": 97.257, "shear_modulus_gpa": 38.442, "electronic_dielectric_constant": 4.015, "hse06_gap_between_levels_at_gamma_ev": 5.271, "failures": [], "structure_from_the_learned_potential": {"cubic_cell_side_angstrom": 11.117, "positions_angstrom": {"O": [[3.735, 8.048, 0.661], [9.575, 2.787, 4.835], [2.739, 6.429, 9.907], [6.622, 0.223, 4.302], [6.119, 9.243, 5.936], [10.614, 10.228, 7.959], [1.235, 7.737, 7.149], [7.155, 2.011, 6.21], [5.064, 3.465, 6.986], [1.547, 5.471, 4.314], [5.256, 5.474, 0.33], [8.211, 10.705, 6.472], [5.506, 0.72, 1.75], [4.653, 10.192, 7.914], [5.998, 4.522, 9.194], [0.921, 0.332, 1.429], [3.184, 3.868, 9.002], [4.078, 7.351, 4.043], [2.523, 2.03, 7.372], [7.28, 5.732, 2.142], [10.616, 1.255, 10.455], [7.768, 0.447, 11.053], [3.749, 0.928, 9.835], [10.69, 9.746, 3.239], [8.161, 5.648, 10.488], [6.622, 7.655, 0.424], [1.383, 10.994, 9.817], [5.32, 10.345, 10.563], [9.983, 6.287, 8.193], [4.603, 3.02, 0.598], [2.532, 5.177, 1.65], [9.702, 1.635, 1.871], [5.0, 4.751, 3.152], [10.238, 5.435, 5.498], [6.242, 1.28, 8.698], [9.9, 7.437, 3.753], [8.586, 2.705, 9.397], [0.342, 4.129, 8.822], [9.944, 3.708, 0.256], [8.338, 4.367, 7.568], [3.622, 10.432, 3.381], [1.429, 8.136, 4.155], [3.847, 5.116, 5.395], [0.606, 7.858, 1.707], [8.952, 7.83, 1.309], [6.28, 6.639, 6.118], [10.517, 9.848, 0.24], [4.524, 0.702, 5.624], [5.05, 7.582, 9.417], [7.995, 5.787, 4.587], [9.079, 0.315, 3.93], [2.094, 3.215, 5.385], [7.045, 2.835, 3.276], [1.668, 3.406, 0.067], [3.097, 9.213, 9.54], [7.143, 6.973, 8.3], [8.877, 8.109, 6.174], [9.076, 8.426, 9.77], [0.771, 1.133, 4.324], [1.091, 3.338, 2.867], [3.945, 7.619, 6.903], [1.952, 10.559, 6.545], [0.627, 8.131, 9.651], [10.98, 6.024, 10.853], [2.081, 5.415, 7.142], [6.906, 8.009, 3.135], [3.746, 2.186, 3.602], [10.198, 4.923, 2.969], [7.16, 2.805, 0.435], [6.996, 9.579, 8.418]], "Si": [[0.107, 8.217, 3.214], [3.609, 7.779, 10.23], [9.535, 5.885, 4.077], [0.344, 11.097, 11.038], [4.163, 10.518, 9.43], [7.485, 7.294, 1.751]], "Ta": [[5.65, 8.098, 7.378], [3.27, 3.844, 7.03], [6.465, 6.129, 10.007], [4.862, 0.662, 3.51], [10.436, 7.922, 11.056], [10.831, 0.508, 2.954], [8.947, 1.988, 0.095], [7.994, 1.843, 4.508]], "Y": [[3.004, 8.494, 2.557], [1.62, 2.183, 9.392], [8.045, 9.503, 4.577], [7.327, 9.509, 10.608]], "Zr": [[2.494, 6.837, 5.608], [8.428, 6.137, 6.688], [0.48, 4.502, 1.278], [5.808, 6.35, 4.176], [6.213, 4.058, 1.67], [1.305, 9.557, 8.129], [2.522, 1.017, 5.591], [6.808, 3.079, 8.003], [8.946, 9.273, 7.77], [0.893, 6.242, 8.619], [5.63, 1.332, 10.942], [3.425, 4.542, 10.964], [6.212, 0.079, 6.853], [9.579, 4.531, 9.409], [0.217, 3.805, 4.618], [3.037, 4.221, 3.573]]}}, "structure_relaxed_by_dft": {"cubic_cell_side_angstrom": 11.078, "positions_angstrom": {"O": [[3.66, 8.065, 0.703], [9.546, 2.758, 4.772], [2.741, 6.397, 9.884], [6.604, 0.184, 4.289], [6.098, 9.193, 5.913], [10.604, 10.242, 7.93], [1.188, 7.704, 7.108], [7.146, 2.0, 6.194], [5.063, 3.467, 6.913], [1.53, 5.46, 4.306], [5.237, 5.446, 0.348], [8.197, 10.693, 6.415], [5.463, 0.64, 1.725], [4.621, 10.168, 7.872], [5.956, 4.496, 9.174], [0.973, 0.346, 1.438], [3.185, 3.839, 8.946], [4.024, 7.436, 4.071], [2.483, 2.01, 7.324], [7.419, 5.633, 2.028], [10.6, 1.234, 10.438], [7.754, 0.41, 11.024], [3.733, 0.942, 9.792], [10.717, 9.704, 3.16], [8.169, 5.649, 10.431], [6.568, 7.594, 0.438], [1.409, 10.947, 9.78], [5.291, 10.295, 10.513], [9.957, 6.257, 8.156], [4.601, 2.997, 0.595], [2.54, 5.152, 1.641], [9.663, 1.61, 1.87], [5.007, 4.816, 3.131], [10.151, 5.401, 5.468], [6.213, 1.279, 8.68], [9.801, 7.418, 3.746], [8.571, 2.659, 9.349], [0.344, 4.09, 8.757], [9.906, 3.689, 0.262], [8.312, 4.351, 7.553], [3.512, 10.543, 3.486], [1.389, 8.092, 4.129], [3.873, 5.175, 5.346], [0.536, 7.688, 1.689], [8.885, 7.872, 1.291], [6.234, 6.576, 6.22], [10.567, 9.772, 0.269], [4.547, 0.788, 5.616], [5.03, 7.565, 9.426], [7.896, 5.77, 4.58], [9.059, 0.249, 3.903], [2.153, 3.205, 5.323], [6.957, 2.747, 3.276], [1.653, 3.413, 0.043], [3.082, 9.169, 9.498], [7.141, 7.007, 8.333], [8.846, 8.09, 6.172], [9.062, 8.444, 9.719], [0.769, 1.135, 4.352], [1.074, 3.321, 2.84], [3.904, 7.627, 6.919], [2.016, 10.456, 6.496], [0.638, 8.092, 9.61], [10.949, 5.971, 10.751], [2.085, 5.391, 7.098], [6.838, 7.904, 3.135], [3.827, 2.286, 3.52], [10.157, 4.916, 2.95], [7.143, 2.779, 0.438], [6.96, 9.583, 8.375]], "Si": [[0.07, 8.146, 3.18], [3.583, 7.758, 10.233], [9.436, 5.846, 4.049], [0.389, 11.049, 11.019], [4.133, 10.488, 9.389], [7.457, 7.23, 1.753]], "Ta": [[5.62, 8.094, 7.399], [3.263, 3.824, 6.982], [6.452, 6.111, 9.99], [4.874, 0.731, 3.5], [10.393, 7.872, 11.008], [10.807, 0.514, 2.952], [8.913, 1.964, 0.085], [7.973, 1.782, 4.492]], "Y": [[2.989, 8.599, 2.599], [1.6, 2.165, 9.341], [8.004, 9.414, 4.544], [7.287, 9.444, 10.58]], "Zr": [[2.461, 6.858, 5.594], [8.4, 6.128, 6.69], [0.469, 4.514, 1.265], [5.676, 6.331, 4.306], [6.214, 4.05, 1.685], [1.311, 9.509, 8.096], [2.528, 0.964, 5.55], [6.783, 3.074, 7.973], [8.922, 9.301, 7.735], [0.896, 6.202, 8.59], [5.613, 1.322, 10.896], [3.429, 4.506, 10.907], [6.191, 0.085, 6.826], [9.554, 4.501, 9.37], [0.235, 3.793, 4.603], [3.037, 4.245, 3.52]]}}, "run_times": ["melt and quench on the learned potential PET-MAD-S 1.6 (with VASP's single points, to correct its pressure), 6 runs (98 to 104 atoms): 3,625 to 7,490 s each on 4 vCPUs (AMD EPYC, Intel Xeon).", "r²SCAN+rVV10 relaxation in VASP, 6 runs (98 to 104 atoms): 635 to 1,349 s each on 16 vCPUs (AMD EPYC, Intel Xeon).", "r²SCAN response to a field in VASP, 4 runs (98 to 104 atoms): 2,151 to 4,198 s each on 16 vCPUs (AMD EPYC).", "r²SCAN+rVV10 force constants in VASP, 4 runs (98 to 104 atoms): 710 to 919 s each on 16 vCPUs (AMD EPYC).", "r²SCAN+rVV10 elastic constants in VASP, 6 runs (98 to 104 atoms): 783 to 1,534 s each on 16 vCPUs (AMD EPYC, Intel Xeon).", "HSE06 levels in VASP, 4 runs (98 to 104 atoms): 182 to 401 s each on 16 vCPUs (AMD EPYC, Intel Xeon).", "r²SCAN optical spectrum in VASP, 4 runs (98 to 104 atoms): 781 to 982 s each on 16 vCPUs (AMD EPYC).", "r²SCAN response to a field in VASP (again, by damped steps, as the Born charges had missed their sum rule) (104 atoms): 2,603 s on 16 vCPUs (AMD EPYC)."]}